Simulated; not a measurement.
{"formula": "NiSi", "space_group": "Pmmn", "property": "surface energy and work function", "of": {"face": "(0 1 0)", "termination": "half a plane of NiSi, with NiSi at 1.64 Å beneath it as cut"}, "method": {"name": "r²SCAN on a slab", "program": "dft", "known_error": "In our r²SCAN tests, work functions were 0.2 eV too low on average and up to 0.7 (37 faces of 16 crystals), and five elements' mean surface energies within 21% of measurement; compounds' are untested."}, "notes": ["The slab has no spin, so any moment that Ni would take up at the face is left out.", "The surface stress is rough: in our test on one face of a metal, it went from 0.8 to 1.9 N/m with the mesh and the thickness.", "The cut leaves half of one plane on each side, and a face that ends in a whole plane can have very different values.", "The cut breaks 28.9 Ni–Si (2.37 Å), 14.5 Ni–Ni (2.65 Å) and 14.5 Si–Si (2.65 Å) bonds per nm², for the two new faces together.", "The slab is bare and stoichiometric. A learned potential (PET-OMat) chose its cut and starting positions, from which r²SCAN relaxed it. A reconstruction may have been missed, and no other thickness was tried.", "The remaining notes are on the crystal's structure and ground state.", "The measured crystal that matches it was made under high pressure, and may be only metastable at normal pressure.", "A real form can lie above another if it is made at high pressure or temperature. DFT can also misrank two forms, as r²SCAN puts rutile above anatase, and hcp Co above bcc."], "structure": {"origin_choice": 2, "cell": {"a": 2.963, "b": 3.272, "c": 4.669}, "sites": [["Ni", "2a", 0.25, 0.25, 0.1569], ["Si", "2a", 0.25, 0.25, 0.6566]], "relaxed_in": "r²SCAN", "starting_structure": "a measured one from the Crystallography Open Database", "slab": {"atoms": 40, "thickness_A": 16.4, "surface_cell": {"a": 4.67, "b": 5.93, "gamma": 90.0}}}, "values": {"surface_energy_J_per_m2": 1.66, "work_function_eV": 4.87, "tensile_surface_stress_averaged_over_directions_N_per_m": 0.7, "outer_atoms_move_out_from_slab_middle_A": {"Ni": -0.43, "Si": -0.3}}, "measured": ["Measured on NiSi (Pnma): work function 4.84 eV (approximate value)."], "ground_state": {"method": "r²SCAN", "program": "dft", "energy_above_hull_meV_per_atom": 61, "magnetic_order": "none"}, "notes_on_the_results": {"notes": ["Another cut of this face gives 1.75 J/m².", "The remaining notes are on the crystal's structure and ground state.", "The crystal lies 61 meV per atom above another structure of this formula, a measured one (COD 2300558) in space group Pnma."]}, "run_times": {"this_property": ["The learned potential PET-OMat, first guess at the structure, which DFT may not use (4 atoms): 8 s on 4 vCPUs (AMD EPYC).", "The learned potential PET-OMat, screening and relaxations of candidate slabs, 3 runs (at most 112 atoms): from 31 s (1 face) to 1.7 min (12 faces) on 16 vCPUs, summing to 2.8 min.", "r²SCAN relaxation in a fixed cell, 4 runs (cell with vacuum): from 10 s (12 atoms, 156 k-points, 4 steps) to 2.0 min (40 atoms, 56 k-points, 8 steps) on 16 vCPUs, summing to 3.1 min.", "r²SCAN single point, 4 runs: from 11 s (8 atoms, 2,400 k-points) to 1.7 min (40 atoms, 120 k-points, cell with vacuum) on 16 vCPUs, summing to 3.3 min.", "r²SCAN single point, 4 runs: from 16 s (4 atoms, 4,522 k-points) to 31 s (4 atoms, 4,680 k-points) on 4 vCPUs (AMD EPYC), summing to 91 s.", "Together these used 2.6 vCPU-hours.", "These runs were for 4 cuts of its faces together."]}}